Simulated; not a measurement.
{"fragment": "CH2C(N)CHO", "formula": "C3H3NO", "face": "Cu(111)", "about": "Part of a network of reactions for the thermal atomic layer deposition of Cu on itself. The slab was cut from the crystal at rev-vdW-DF2's lattice (a = 3.608 Å), and is 6.2 Å thick, with its lowest 50% of atoms held. In rev-vdW-DF2's tests of this slab with Cl, CO and an adatom, a finer k-mesh than the energies' moved an energy of adsorption by up to 0.02 eV (1.4%), a wider cell (where the site was the same) by 0.03 eV (2.2%), and more held layers by 0.04 eV (3.0%), where the percentages are of those energies' mean size.", "method": "Plane-wave PAW DFT. rev-vdW-DF2 made the structures and vibrations, from starts that learned potentials proposed, and r²SCAN+rVV10, optB88-vdW and RPBE are single points on those structures. optB88-vdW is close kin to rev-vdW-DF2, so their agreement shows little, and RPBE has no dispersion, so it binds large fragments too weakly. A star marks what is adsorbed. Each fragment is alone in its cell on a clean face, where a film that grows is crowded and rough. Energies are electronic, with no zero-point energy unless they say so. The slab is Cu64, with its lowest 32 atoms held, in a cell of 0.90 nm² by 25 Å, with a dipole correction. Its k-mesh is 2×2 shifted for structures and 4×4 shifted for energies, which are extrapolated from a Gaussian smearing of 0.2 eV. Each energy had a search for lower electronic states. rev-vdW-DF2's also tested for a magnet, and the other methods have spin only where it found one. Free molecules and solids were relaxed in rev-vdW-DF2 too, in cells and meshes of their own, and each method has one cutoff for them and the slab. Atoms count as bonded within 1.22 times the sum of their covalent radii plus 0.1 Å, and hollows of different stacking aren't told apart. Wavenumbers are with the slab held still, so by the reduced mass the stretch of a bond to one of its atoms is too low, by up to about half where that atom is much the lighter.", "search": "The learned potential PET-MAD relaxed 112 starts, which were made by docking it at random sites. It then tried 96 changes to the lowest. Another learned potential relaxed 144 more starts. DFT relaxed 5 of the proposed structures.", "known_errors": ["Against 9 binding energies of H, O and small molecules on Ru, Rh and Ir, derived from measurements, the mean absolute error was 0.33 eV (29% of the mean size) in rev-vdW-DF2, 0.49 (43%) in r²SCAN+rVV10, 0.33 (29%) in optB88-vdW and 0.29 (25%) in RPBE. In rev-vdW-DF2, all of them were too strong. RPBE's error is mostly that of NH₃ and two alkanes, which it binds too weakly or not at all. In rev-vdW-DF2, 7 differences between them of over 0.2 eV (0.61 on average) were 25% off, and 100% had the right sign. So rev-vdW-DF2 missed our pass mark (0.2 eV and 25%, with differences under 50% off and 85% right in sign). Trends between faces are barely tested. No measured case had a halogen, a precursor or a large ligand, or was on Mo or a compound.", "A random 75 early fragments were searched again, about three times as hard and from another seed. In rev-vdW-DF2 that found a state over 0.1 eV lower (3% of a mean formation energy) in 6 of them, by at most 0.8 eV. The larger ones among them had had about 50 to 65 starts on PET-MAD, where later ones have 112."], "first_starts_that_became_something_else_on_PET-MAD": {"cyclo[C(CHO)CH2N]*": 4, "cyclo[C(CH2)CH(O)N]*": 2}, "formation_energy_eV": {"reaction": "3 CH4(g) + NH3(g) + H2O(g) → CH2C(N)CHO* + 7 H2(g)", "rev-vdW-DF2": 5.07, "r²SCAN+rVV10": 5.41, "optB88-vdW": 4.88, "RPBE": 6.5, "range": "1.62 eV, 30% of their mean size (0.53 eV without RPBE)", "signs": "agree"}, "in_rev-vdW-DF2": {"bonded": "N to 3 Cu; O to 1 Cu", "bonds_to_the_slab_Å": {"N5–Cu(s)": [1.93, 1.93, 1.94], "O8–Cu(s)": [2.11]}, "own_bonds_Å": {"C1–H2": 1.09, "C1–H3": 1.09, "C1–C4": 1.37, "C4–N5": 1.37, "C4–C6": 1.48, "C6–H7": 1.11, "C6–O8": 1.24}, "bader_charge_e": -0.85, "bader_charges_e": {"C1": -0.05, "H2": 0.03, "H3": 0.05, "C4": 0.43, "N5": -1.14, "C6": 0.9, "H7": 0.05, "O8": -1.11}, "work_function_eV": {"clean": 5.02, "with_it": 4.25}, "d_band_centre_of_the_bonded_atoms_when_clean_eV": -2.44, "largest_move_of_a_slab_atom_Å": 0.14, "wavenumbers_cm-1": "59 79 105 209 224 241 336 412 505 540 652 675 835 887 936 1008 1259 1328 1396 1533 1596 2898 3061 3157", "poses_and_their_eV_above_it_on_the_structures_mesh": [["N to 3 Cu; O to 1 Cu", 0.0], ["N to 3 Cu; O to 1 Cu", 0.09], ["C to 1 Cu (×2); N to 3 Cu; O to 1 Cu", 0.33], ["C to 1 Cu (×2); N to 3 Cu", 0.38]], "structure_Å": "C1 0.00 0.00 3.55; H2 0.00 0.33 4.59; H3 -0.01 -1.07 3.35; C4 0.00 0.91 2.54; N5 0.00 0.64 1.19; C6 0.01 2.33 2.97; H7 0.02 2.49 4.07; O8 0.01 3.32 2.23; Cu(s) -1.37 1.33 0.02; Cu(s) -0.02 -0.97 0.12; Cu(s) 1.35 1.33 0.00; Cu(s) 0.00 3.52 0.14"}, "run_times": ["a search for a fragment's poses with the learned potential PET-MAD (72 atoms): 620 s on 16 vCPUs (AMD EPYC).", "relaxations with a learned potential, and not DFT (72 atoms): 29 s on one shared H100.", "rev-vdW-DF2 relaxation of a slab, 6 runs (64 to 72 atoms): 33 to 152 s each on 16 vCPUs (AMD EPYC).", "rev-vdW-DF2 single point on a slab, with a search for lower electronic states, 3 runs (64 to 72 atoms): 22 to 605 s each on 16 vCPUs (AMD EPYC, Intel Xeon).", "r²SCAN+rVV10 single point on a slab, with a search for lower electronic states, 2 runs (64 to 72 atoms): 210 to 214 s each on 16 vCPUs (AMD EPYC).", "optB88-vdW single point on a slab, with a search for lower electronic states, 2 runs (64 to 72 atoms): 72 to 73 s each on 16 vCPUs (AMD EPYC, Intel Xeon).", "RPBE single point on a slab, with a search for lower electronic states, 2 runs (64 to 72 atoms): 50 to 285 s each on 16 vCPUs (AMD EPYC, Intel Xeon).", "rev-vdW-DF2 force constants of an adsorbate by finite differences in the DFT code, 2 runs (72 atoms): 1,140 to 1,312 s each on 16 vCPUs (Intel Xeon)."]}